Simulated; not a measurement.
{"formula": "Zn7Al3", "space_group": "C2/m", "property": "relaxed structure and formation energy", "method": {"name": "r²SCAN", "program": "dft", "known_error": "On alloys and other crystals with few anions or none in our tests, it missed measured formation enthalpies by 0.05 eV per atom and volumes by 1.5% on average. Its competing phases and elements may have used any of our builds. Put on one zero, their energies agreed within 0.13 meV per atom in nine of ten, but about one magnetic run in fifty ended in another state."}, "notes": ["A learned potential took the relaxation's first steps, and DFT finished it. No distortion of lower symmetry was looked for, except any that an order of spins or orbitals brings, so the crystal may be unstable against one.", "The hull is built from a list of measured and predicted phases of these elements, in the same method. Most of those were relaxed by a learned potential and then loosely by DFT, which in a few left the potential's cell as it was.", "The states at the Fermi level are averaged over about 0.1 eV.", "A label such as Zn1 counts that element's sites, in the structure's order.", "The formation energy is relative to hcp Zn and fcc Al.", "Our list of phases has no other structure of this formula, so none was compared."], "structure": {"cell": {"a": 14.019, "b": 3.918, "c": 5.562, "beta": 101.65}, "sites": [["Zn", "2a", 0, 0, 0], ["Zn", "4i", 0.2003, 0, 0.6004], ["Zn", "4i", 0.4005, 0, 0.1994], ["Zn", "4i", 0.3998, 0, 0.6984], ["Al", "2c", 0, 0, 0.5], ["Al", "4i", 0.1984, 0, 0.1012]], "relaxed_in": "r²SCAN", "before_relaxation": {"source": "a calculated one from the Alexandria database", "space_group": "C2/m", "cell": {"a": 14.356, "b": 3.947, "c": 5.659, "beta": 102.25}, "sites": [["Zn", "2a", 0, 0, 0], ["Zn", "4i", 0.2003, 0, 0.6004], ["Zn", "4i", 0.3998, 0, 0.2003], ["Zn", "4i", 0.3995, 0, 0.698], ["Al", "2c", 0, 0, 0.5], ["Al", "4i", 0.1993, 0, 0.1006]]}}, "values": {"formation_energy_eV_per_atom": 0.04, "energy_above_hull_meV_per_atom": 40, "cohesive_energy_eV_per_atom": 2.07, "band_gap_eV": 0.0, "states_at_fermi_level_per_eV_per_atom": 0.28, "unenhanced_sommerfeld_coefficient_mJ_per_K2_per_mol_of_atoms": 0.66, "density_g_per_cm3": 5.98, "volume_Å3_per_atom": 14.96, "magnetic_order": "none", "dimensions_of_bonding": 3, "is_polar": false, "nearest_neighbours_Å": {"Zn–Al": 2.72, "Zn–Zn": 2.74}, "neighbours": {"Zn1": "4 Al (2 at 2.72 and 2 at 2.78 Å) and 8 Zn (4 at 2.76 and 4 at 2.77 Å) [cuboctahedron]", "Zn2": "7 Zn at 2.74 to 2.78 Å and 5 Al (1 at 2.75, 3 at 2.77 and 1 at 2.79 Å) [cuboctahedron]", "Zn3": "7 Zn at 2.74 to 2.79 Å and 5 Al (4 at 2.76 and 1 at 2.78 Å) [cuboctahedron]", "Zn4": "8 Zn at 2.74 to 2.79 Å and 4 Al (2 at 2.76 and 2 at 2.77 Å) [cuboctahedron]", "Al1": "12 Zn at 2.75 to 2.78 Å [cuboctahedron]", "Al2": "10 Zn at 2.72 to 2.79 Å and 2 Al at 2.80 Å [cuboctahedron]"}, "lowest_mixture_of_other_formulas": [{"formula": "Zn", "share_of_atoms": 0.7}, {"formula": "Al", "share_of_atoms": 0.3}], "energy_above_that_mixture_meV_per_atom": 40}, "notes_on_the_results": {"notes": ["The relaxed crystal is itself among the listed phases, one from Alexandria.", "No lower state came from starting with parallel spins."]}, "run_times": {"relaxation_and_ground_state": ["The learned potential PET-MAD, first guess at the structure, which DFT may not use (10 atoms): 13 s on 4 vCPUs (AMD EPYC).", "r²SCAN single point, 2 runs (10 atoms): 10 s (200 k-points, light settings) and 13 s (72 k-points, spin-polarised) on 4 vCPUs (AMD EPYC).", "r²SCAN single point, 3 runs (10 atoms): from 4 s (200 k-points, spin-polarised, light settings) to 8 s (648 k-points) on 16 vCPUs (AMD EPYC), summing to 18 s.", "r²SCAN relaxation, 2 runs (10 atoms): 14 s (288 k-points, 6 steps) and 14 s (648 k-points, 4 steps) on 16 vCPUs (AMD EPYC).", "r²SCAN single point with band energies (10 atoms, 336 k-points, bands at 431 k-points): 11 s on 16 vCPUs (AMD EPYC).", "Together these used 18 vCPU-minutes."]}}